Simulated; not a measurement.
{"material": "amorphous Al₅₅Hf₄₅ oxynitride with 20% N", "family": "amorphous high-κ oxides", "design": {"base": "Al", "second": "Hf", "second_percent": 45, "third": null, "third_percent": 0, "fourth": null, "fourth_percent": 0, "nitrogen": 20}, "nominal_atomic_percent": {"Al": 21.42, "Hf": 17.52, "N": 12.21, "O": 48.85}, "method": "One cell of this glass, which learned potentials quenched from the melt and DFT then relaxed. One cell's values scatter about the glass's. Springs kept the hot anions from pairing. So fast a quench leaves more disorder than a real glass has, and the composition may really crystallise or unmix. VASP then calculated the cells in r²SCAN+rVV10 at one k-point, without spin. A cell counts as relaxed if no force is over 0.15 eV/Å. A learned potential proposes how the ions follow a strain or a field, and directions in which it slides are pinned. That can leave one cell's modulus a fifth too high. The moduli are Voigt's averages, an upper bound. Neighbours are counted within 1.32 times the cation's usual distance to its three nearest anions, and their means are over the cations. The mean bond length averages each kind of bond's median. The formation energy is from the elements' crystals and molecules, whose runs had their own cutoff and k-meshes, with no correction. The electrons' responses are plain r²SCAN's. The spectrum is of independent electrons on a finer mesh, with the empty bands raised by HSE06's shift. Tauc's line is fitted where α is 30,000 to 200,000 per cm, and no gap is given where it ends well below the cells' lowest transitions. The index is at 633 nm, from ε∞ in a finite field, with that spectrum's dispersion.", "check_against_measurements": {"summary": "Against measurements on dense films and bulk glasses of oxides and oxynitrides, this method's mean error, and its root-mean-square error in a change, were: density 1% low and 5% (45 cases); Young's modulus 18% low and 21% (29 cases); index 1% high and 3% (34 cases); dielectric constant κ 3% low and 37% (76 cases); Tauc gap 13% low and 23% (31 cases, and 1 with no value). Over amorphous materials of all sorts, they were 1% high and 2% for 50 bond lengths, and 1% high and 13% for 53 coordination numbers. No formation energy or thermal conductivity was compared.", "properties": {"density": {"bar": "met", "least_change_taken_as_resolved": "12%"}, "Young's modulus": {"bar": "missed, with an error in a change of 21% (23% among films), against a bar of 11% and 64% for predicting no change", "least_change_taken_as_resolved": "26%"}, "refractive index": {"bar": "missed, with an error in a change of 4.1% among films, against a bar of 3.5% and 19% for predicting no change", "least_change_taken_as_resolved": "7%"}, "dielectric constant κ": {"bar": "missed, with an error in a change of 37% (45% among films), against a bar of 15% and 90% for predicting no change", "least_change_taken_as_resolved": "57%"}, "Tauc gap": {"bar": "missed, with an error in a change of 23%, against a bar of 9% and 39% for predicting no change", "least_change_taken_as_resolved": "26%"}, "mean bond length": {"bar": "missed, with an error in a change of 2.7% among films, against a bar of 2% and 22% for predicting no change", "least_change_taken_as_resolved": "4%"}, "mean coordination number": {"bar": "missed, with an error in a change of 13% (15% among films), against a bar of 10% and 69% for predicting no change", "least_change_taken_as_resolved": "17%"}}}, "atoms_in_the_cell": {"Al": 21, "Hf": 18, "N": 13, "O": 48}, "density_g_per_cm3": 6.729, "youngs_modulus_gpa": 178.16, "mean_coordination": 5.308, "mean_bond_length_angstrom": 1.995, "formation_energy_ev_per_atom": -2.988, "static_dielectric_constant": 13.867, "refractive_index": 2.024, "tauc_gap_ev": 4.642, "bulk_modulus_gpa": 146.06, "shear_modulus_gpa": 68.697, "electronic_dielectric_constant": 3.967, "hse06_gap_between_levels_at_gamma_ev": 4.515, "failures": [], "structure_from_the_learned_potential": {"cubic_cell_side_angstrom": 10.556, "positions_angstrom": {"Al": [[2.262, 0.941, 7.509], [2.129, 0.251, 10.128], [2.798, 8.265, 7.48], [2.782, 6.58, 1.751], [3.359, 1.041, 4.659], [7.643, 2.277, 5.896], [8.189, 7.494, 5.402], [0.171, 8.499, 0.437], [1.504, 6.367, 9.858], [1.367, 6.211, 6.878], [7.546, 1.434, 1.356], [4.57, 3.054, 7.966], [2.629, 3.403, 2.825], [3.173, 4.413, 5.345], [4.198, 9.756, 9.215], [5.581, 0.915, 6.888], [8.207, 10.152, 5.759], [6.208, 1.354, 3.676], [0.669, 3.241, 8.5], [7.79, 6.413, 8.275], [5.914, 8.306, 7.646]], "Hf": [[7.371, 6.859, 0.784], [0.441, 5.826, 3.565], [0.503, 9.253, 4.826], [9.435, 4.602, 6.086], [6.062, 4.897, 6.232], [0.001, 1.17, 1.841], [7.726, 9.087, 2.784], [4.388, 5.952, 9.009], [8.503, 3.924, 3.044], [0.545, 2.096, 5.181], [4.928, 7.401, 4.526], [4.604, 9.605, 1.974], [7.807, 2.142, 8.695], [7.895, 9.676, 10.166], [9.254, 4.263, 0.145], [10.172, 8.708, 7.802], [2.614, 3.491, 0.061], [5.753, 3.989, 0.712]], "N": [[2.508, 6.495, 8.254], [7.122, 0.994, 10.159], [9.096, 2.607, 1.555], [2.652, 2.794, 4.529], [6.253, 2.779, 7.202], [2.419, 9.888, 8.44], [5.97, 6.328, 7.718], [4.436, 3.787, 9.595], [3.765, 10.34, 0.297], [1.126, 8.06, 6.502], [8.949, 8.954, 4.447], [10.304, 3.728, 4.247], [1.904, 1.998, 9.443]], "O": [[5.133, 1.133, 5.084], [4.553, 5.318, 4.673], [9.022, 8.311, 0.855], [7.311, 8.122, 9.006], [1.779, 5.502, 5.324], [6.289, 0.312, 2.285], [7.944, 4.836, 7.326], [6.435, 8.731, 0.944], [7.305, 3.613, 9.98], [5.909, 8.938, 3.754], [7.49, 4.887, 1.535], [8.557, 5.959, 9.845], [3.926, 1.539, 7.382], [9.321, 6.137, 4.762], [4.491, 8.055, 8.946], [5.43, 10.077, 7.973], [1.553, 2.539, 1.701], [2.217, 5.161, 2.705], [7.494, 3.81, 4.914], [9.637, 2.875, 9.184], [9.938, 10.24, 6.392], [7.731, 1.054, 4.552], [0.277, 7.652, 9.402], [3.996, 3.428, 1.688], [7.605, 7.136, 2.691], [0.803, 10.202, 0.661], [0.913, 7.754, 3.598], [6.636, 2.7, 2.495], [0.331, 4.823, 7.439], [3.027, 5.725, 0.2], [0.277, 0.632, 3.731], [0.842, 4.583, 9.993], [5.605, 5.953, 0.234], [3.92, 7.616, 2.598], [4.179, 8.141, 6.233], [1.367, 7.31, 0.972], [2.055, 0.331, 5.68], [3.502, 0.102, 3.213], [7.131, 8.796, 6.324], [9.903, 5.203, 1.973], [4.026, 4.363, 6.916], [9.315, 2.55, 6.418], [1.251, 2.365, 7.044], [8.983, 7.199, 7.109], [9.513, 10.059, 9.14], [6.686, 6.54, 5.115], [8.731, 0.066, 1.653], [7.481, 0.745, 6.979]]}}, "structure_relaxed_by_dft": {"cubic_cell_side_angstrom": 10.529, "positions_angstrom": {"Al": [[2.26, 0.881, 7.473], [2.203, 0.286, 10.098], [2.599, 8.312, 7.316], [2.675, 6.673, 1.703], [3.321, 1.053, 4.613], [7.564, 2.271, 5.854], [8.114, 7.396, 5.212], [0.106, 8.614, 0.144], [1.488, 6.395, 9.785], [1.337, 6.171, 6.914], [7.553, 1.509, 1.266], [4.513, 3.042, 7.981], [2.598, 3.435, 2.835], [3.107, 4.4, 5.352], [4.244, 9.681, 9.134], [5.539, 0.91, 6.842], [8.209, 10.152, 5.723], [6.16, 1.352, 3.616], [0.699, 3.201, 8.504], [7.796, 6.183, 8.31], [6.129, 8.255, 7.737]], "Hf": [[7.435, 6.84, 0.904], [0.451, 5.819, 3.607], [0.495, 9.219, 4.829], [9.319, 4.655, 6.152], [5.944, 4.879, 6.206], [0.039, 1.167, 1.846], [7.712, 9.159, 2.788], [4.41, 6.035, 9.054], [8.5, 3.948, 3.108], [0.449, 2.071, 5.224], [4.821, 7.4, 4.443], [4.605, 9.624, 1.912], [7.784, 2.349, 8.591], [7.92, 9.677, 10.191], [9.315, 4.231, 0.217], [9.776, 8.519, 7.719], [2.641, 3.531, 0.084], [5.747, 4.045, 0.799]], "N": [[2.547, 6.594, 8.222], [7.21, 1.011, 10.011], [9.092, 2.616, 1.609], [2.6, 2.796, 4.537], [6.156, 2.777, 7.128], [2.478, 9.826, 8.423], [6.018, 6.287, 7.716], [4.477, 3.827, 9.601], [3.866, 10.378, 0.225], [0.894, 7.976, 6.51], [8.958, 8.935, 4.421], [10.27, 3.742, 4.331], [1.958, 2.029, 9.432]], "O": [[5.099, 1.139, 5.032], [4.487, 5.289, 4.66], [9.044, 8.257, 0.917], [7.627, 8.113, 8.855], [1.75, 5.524, 5.328], [6.3, 0.334, 2.213], [7.917, 4.523, 7.585], [6.492, 8.73, 0.92], [7.307, 3.57, 10.124], [5.883, 8.98, 3.791], [7.473, 4.923, 1.661], [8.514, 5.889, 9.908], [3.905, 1.513, 7.38], [9.179, 6.029, 4.596], [4.804, 8.031, 9.122], [5.413, 9.948, 7.799], [1.526, 2.573, 1.71], [2.19, 5.203, 2.655], [7.445, 3.852, 4.963], [9.653, 2.851, 9.216], [9.885, 10.212, 6.442], [7.709, 1.07, 4.486], [0.145, 7.461, 9.21], [3.979, 3.441, 1.719], [7.539, 7.198, 2.822], [0.883, 10.245, 0.666], [0.982, 7.748, 3.586], [6.605, 2.715, 2.483], [0.375, 4.728, 7.413], [3.01, 5.759, 0.191], [0.254, 0.633, 3.743], [0.87, 4.596, 9.963], [5.639, 5.992, 0.298], [3.896, 7.651, 2.523], [3.885, 8.101, 6.025], [1.378, 7.47, 0.785], [2.064, 0.269, 5.655], [3.511, 0.189, 3.124], [7.358, 8.693, 6.39], [9.928, 5.186, 1.986], [3.953, 4.35, 6.921], [9.213, 2.55, 6.454], [1.194, 2.253, 7.064], [8.906, 6.736, 6.944], [9.733, 9.765, 9.335], [6.557, 6.54, 5.127], [8.716, 0.088, 1.566], [7.413, 0.746, 6.911]]}}, "run_times": ["melt and quench on the learned potential PET-MAD-S 1.6 (with VASP's single points, to correct its pressure), 6 runs (98 to 103 atoms): 3,057 to 12,203 s each on 4 vCPUs (AMD EPYC, Intel Xeon).", "r²SCAN+rVV10 relaxation in VASP, 6 runs (98 to 103 atoms): 220 to 1,729 s each on 16 vCPUs (AMD EPYC, Intel Xeon).", "r²SCAN response to a field in VASP, 4 runs (98 to 100 atoms): 705 to 1,611 s each on 16 vCPUs (AMD EPYC, Intel Xeon).", "r²SCAN+rVV10 force constants in VASP, 4 runs (98 to 100 atoms): 471 to 1,119 s each on 16 vCPUs (AMD EPYC).", "r²SCAN+rVV10 elastic constants in VASP, 6 runs (98 to 103 atoms): 749 to 2,364 s each on 16 vCPUs (AMD EPYC, Intel Xeon).", "HSE06 levels in VASP, 4 runs (98 to 100 atoms): 196 to 283 s each on 16 vCPUs (AMD EPYC, Intel Xeon).", "r²SCAN optical spectrum in VASP, 4 runs (98 to 100 atoms): 471 to 690 s each on 16 vCPUs (AMD EPYC, Intel Xeon)."]}